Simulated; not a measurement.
{"material": "amorphous Al₅₈Si₃₆Zr₆ oxide", "family": "silicate glasses and oxynitrides", "design": {"base": "Al", "second": "Si", "second_percent": 36, "third": "Zr", "third_percent": 6, "fourth": null, "fourth_percent": 0, "nitrogen": 0}, "nominal_atomic_percent": {"Al": 21.4, "O": 63.1, "Si": 13.28, "Zr": 2.21}, "method": "One cell of this glass, which learned potentials quenched from the melt and DFT then relaxed. One cell's values scatter about the glass's. Springs kept the hot anions from pairing. So fast a quench leaves more disorder than a real glass has, and the composition may really crystallise or unmix. VASP then calculated the cells in r²SCAN+rVV10 at one k-point, without spin. A cell counts as relaxed if no force is over 0.15 eV/Å. A learned potential proposes how the ions follow a strain or a field, and directions in which it slides are pinned. That can leave one cell's modulus a fifth too high. The moduli are Voigt's averages, an upper bound. Neighbours are counted within 1.32 times the cation's usual distance to its three nearest anions, and their means are over the cations. The mean bond length averages each kind of bond's median. The formation energy is from the elements' crystals and molecules, whose runs had their own cutoff and k-meshes, with no correction. The electrons' responses are plain r²SCAN's. The spectrum is of independent electrons on a finer mesh, with the empty bands raised by HSE06's shift. Tauc's line is fitted where α is 30,000 to 200,000 per cm, and no gap is given where it ends well below the cells' lowest transitions. The index is at 633 nm, from ε∞ in a finite field, with that spectrum's dispersion.", "check_against_measurements": {"summary": "Against measurements on dense films and bulk glasses of oxides and oxynitrides, this method's mean error, and its root-mean-square error in a change, were: density 1% low and 5% (45 cases); Young's modulus 18% low and 21% (29 cases); index 1% high and 3% (34 cases); dielectric constant κ 3% low and 37% (76 cases); Tauc gap 13% low and 23% (31 cases, and 1 with no value). Over amorphous materials of all sorts, they were 1% high and 2% for 50 bond lengths, and 1% high and 13% for 53 coordination numbers. No formation energy or thermal conductivity was compared.", "properties": {"density": {"bar": "met", "least_change_taken_as_resolved": "12%"}, "Young's modulus": {"bar": "missed, with an error in a change of 21% (23% among films), against a bar of 11% and 64% for predicting no change", "least_change_taken_as_resolved": "26%"}, "refractive index": {"bar": "missed, with an error in a change of 4.1% among films, against a bar of 3.5% and 19% for predicting no change", "least_change_taken_as_resolved": "7%"}, "dielectric constant κ": {"bar": "missed, with an error in a change of 37% (45% among films), against a bar of 15% and 90% for predicting no change", "least_change_taken_as_resolved": "57%"}, "Tauc gap": {"bar": "missed, with an error in a change of 23%, against a bar of 9% and 39% for predicting no change", "least_change_taken_as_resolved": "26%"}, "mean bond length": {"bar": "missed, with an error in a change of 2.7% among films, against a bar of 2% and 22% for predicting no change", "least_change_taken_as_resolved": "4%"}, "mean coordination number": {"bar": "missed, with an error in a change of 13% (15% among films), against a bar of 10% and 69% for predicting no change", "least_change_taken_as_resolved": "17%"}}}, "atoms_in_the_cell": {"Al": 22, "O": 63, "Si": 13, "Zr": 2}, "density_g_per_cm3": 3.041, "youngs_modulus_gpa": 126.867, "mean_coordination": 4.486, "mean_bond_length_angstrom": 1.777, "formation_energy_ev_per_atom": -3.119, "static_dielectric_constant": 7.379, "refractive_index": 1.647, "tauc_gap_ev": 5.808, "bulk_modulus_gpa": 80.185, "shear_modulus_gpa": 51.309, "electronic_dielectric_constant": 2.672, "hse06_gap_between_levels_at_gamma_ev": 5.575, "failures": [], "structure_from_the_learned_potential": {"cubic_cell_side_angstrom": 10.573, "positions_angstrom": {"Al": [[8.794, 1.815, 4.414], [0.146, 0.393, 1.631], [5.947, 1.193, 5.716], [7.923, 8.042, 3.046], [3.422, 9.302, 10.392], [3.243, 3.894, 2.282], [2.938, 6.962, 5.613], [9.637, 6.895, 1.179], [4.977, 8.997, 7.021], [5.943, 8.542, 9.69], [4.843, 6.725, 3.072], [9.069, 8.92, 10.361], [10.357, 9.824, 4.333], [3.179, 1.245, 2.651], [8.376, 2.461, 7.617], [3.441, 6.528, 8.788], [2.243, 8.834, 2.776], [7.28, 10.53, 8.184], [7.372, 9.631, 5.013], [7.22, 3.822, 4.938], [1.358, 5.226, 0.471], [1.029, 4.576, 5.766]], "O": [[4.023, 2.993, 7.406], [6.548, 6.595, 2.382], [4.306, 5.045, 8.935], [10.329, 9.805, 8.371], [6.237, 6.91, 10.306], [1.806, 3.92, 1.405], [9.938, 10.453, 0.133], [9.454, 6.905, 3.14], [4.072, 8.118, 9.197], [9.619, 7.475, 7.492], [0.525, 9.659, 2.756], [1.706, 7.394, 3.967], [0.164, 9.048, 5.813], [0.678, 6.291, 1.756], [2.741, 5.112, 5.519], [0.352, 5.075, 4.264], [7.639, 9.198, 9.44], [6.887, 1.968, 1.278], [5.624, 9.844, 8.395], [2.315, 8.923, 1.058], [0.672, 1.655, 9.664], [6.858, 1.488, 7.25], [5.695, 2.943, 5.073], [10.344, 1.031, 4.892], [0.252, 4.961, 7.221], [3.943, 5.392, 2.605], [2.374, 6.887, 7.348], [7.165, 7.771, 4.843], [9.36, 1.331, 2.501], [1.819, 1.199, 1.364], [2.554, 10.362, 3.908], [2.997, 2.707, 3.622], [6.573, 9.246, 2.904], [4.617, 0.358, 2.517], [6.803, 5.342, 5.555], [5.427, 2.728, 9.693], [6.173, 4.442, 0.929], [1.452, 2.868, 5.848], [10.523, 4.906, 9.969], [5.138, 9.342, 0.558], [10.163, 1.667, 7.435], [3.002, 0.29, 9.76], [8.527, 3.006, 5.829], [9.133, 3.196, 0.78], [4.082, 1.072, 5.589], [3.415, 8.943, 6.035], [8.05, 3.221, 3.368], [4.298, 2.682, 1.507], [5.681, 7.38, 7.081], [8.773, 9.367, 3.964], [2.843, 2.931, 9.752], [4.677, 6.774, 4.864], [8.5, 1.118, 8.991], [7.368, 0.855, 4.64], [8.382, 3.826, 8.812], [8.508, 8.254, 1.334], [5.825, 9.929, 5.796], [8.271, 9.721, 6.745], [1.789, 0.407, 6.449], [4.127, 8.332, 2.788], [8.389, 5.605, 0.558], [2.071, 6.252, 9.846], [10.121, 7.517, 10.147]], "Si": [[6.742, 5.943, 0.861], [5.677, 2.909, 0.704], [4.163, 3.453, 8.93], [0.421, 6.395, 3.405], [2.992, 10.445, 5.493], [5.193, 9.504, 2.196], [6.172, 6.791, 5.663], [2.172, 1.552, 10.262], [9.042, 4.296, 10.174], [9.718, 8.997, 7.055], [10.078, 0.684, 9.104], [8.291, 2.445, 1.913], [0.656, 1.522, 6.229]], "Zr": [[3.708, 3.261, 5.506], [0.462, 6.44, 8.42]]}}, "structure_relaxed_by_dft": {"cubic_cell_side_angstrom": 10.548, "positions_angstrom": {"Al": [[8.784, 1.809, 4.394], [0.146, 0.388, 1.625], [5.929, 1.195, 5.687], [7.913, 8.02, 3.039], [3.425, 9.296, 10.357], [3.218, 3.884, 2.285], [2.927, 6.951, 5.6], [9.613, 6.878, 1.173], [4.96, 8.989, 7.017], [5.934, 8.525, 9.663], [4.837, 6.707, 3.078], [9.052, 8.902, 10.328], [10.346, 9.79, 4.321], [3.163, 1.241, 2.654], [8.346, 2.465, 7.592], [3.444, 6.516, 8.766], [2.238, 8.805, 2.761], [7.259, 10.517, 8.157], [7.346, 9.611, 4.978], [7.217, 3.821, 4.918], [1.358, 5.203, 0.469], [1.02, 4.559, 5.758]], "O": [[4.023, 2.961, 7.382], [6.534, 6.574, 2.387], [4.326, 5.04, 8.885], [10.299, 9.775, 8.351], [6.201, 6.891, 10.287], [1.773, 3.897, 1.419], [9.91, 10.438, 0.129], [9.422, 6.879, 3.122], [4.066, 8.112, 9.166], [9.571, 7.44, 7.467], [0.524, 9.62, 2.737], [1.704, 7.377, 3.958], [0.178, 9.012, 5.798], [0.685, 6.279, 1.749], [2.727, 5.106, 5.51], [0.346, 5.053, 4.254], [7.623, 9.169, 9.4], [6.862, 1.939, 1.283], [5.603, 9.848, 8.385], [2.327, 8.89, 1.045], [0.67, 1.667, 9.635], [6.835, 1.497, 7.219], [5.686, 2.943, 5.036], [10.325, 1.014, 4.884], [0.245, 4.939, 7.215], [3.933, 5.374, 2.61], [2.369, 6.881, 7.333], [7.157, 7.745, 4.834], [9.346, 1.326, 2.497], [1.81, 1.196, 1.366], [2.533, 10.334, 3.901], [2.978, 2.702, 3.619], [6.561, 9.225, 2.922], [4.605, 0.363, 2.527], [6.793, 5.322, 5.578], [5.416, 2.706, 9.669], [6.158, 4.418, 0.936], [1.45, 2.859, 5.84], [10.497, 4.894, 9.947], [5.135, 9.321, 0.562], [10.134, 1.657, 7.424], [3.01, 0.315, 9.738], [8.522, 2.996, 5.805], [9.1, 3.179, 0.759], [4.069, 1.077, 5.565], [3.409, 8.919, 6.024], [8.032, 3.224, 3.349], [4.272, 2.67, 1.507], [5.676, 7.376, 7.087], [8.763, 9.338, 3.955], [2.831, 2.957, 9.726], [4.672, 6.754, 4.87], [8.468, 1.125, 8.97], [7.351, 0.856, 4.613], [8.341, 3.832, 8.777], [8.483, 8.238, 1.324], [5.807, 9.907, 5.781], [8.249, 9.705, 6.72], [1.789, 0.4, 6.457], [4.117, 8.311, 2.796], [8.364, 5.595, 0.549], [2.087, 6.222, 9.827], [10.107, 7.503, 10.121]], "Si": [[6.719, 5.922, 0.861], [5.658, 2.885, 0.708], [4.163, 3.446, 8.899], [0.419, 6.375, 3.395], [2.982, 10.42, 5.483], [5.183, 9.485, 2.202], [6.17, 6.776, 5.673], [2.167, 1.571, 10.244], [9.012, 4.289, 10.138], [9.689, 8.965, 7.034], [10.052, 0.692, 9.074], [8.27, 2.432, 1.904], [0.657, 1.514, 6.22]], "Zr": [[3.709, 3.267, 5.487], [0.464, 6.429, 8.403]]}}, "run_times": ["melt and quench on the learned potential PET-MAD-S 1.6 (with VASP's single points, to correct its pressure), 6 runs (98 to 103 atoms): 4,995 to 6,305 s each on 4 vCPUs (AMD EPYC).", "r²SCAN+rVV10 relaxation in VASP, 6 runs (98 to 103 atoms): 166 to 470 s each on 16 vCPUs (AMD EPYC, Intel Xeon).", "r²SCAN response to a field in VASP, 4 runs (98 to 103 atoms): 455 to 1,171 s each on 16 vCPUs (AMD EPYC, Intel Xeon).", "r²SCAN response to a field in VASP (again, by damped steps, as the Born charges had missed their sum rule) (103 atoms): 1,535 s on 16 vCPUs (AMD EPYC).", "r²SCAN+rVV10 force constants in VASP, 4 runs (98 to 103 atoms): 218 to 701 s each on 16 vCPUs (AMD EPYC).", "r²SCAN+rVV10 elastic constants in VASP, 6 runs (98 to 103 atoms): 339 to 706 s each on 16 vCPUs (AMD EPYC, Intel Xeon).", "HSE06 levels in VASP, 4 runs (98 to 103 atoms): 73 to 135 s each on 16 vCPUs (AMD EPYC, Intel Xeon).", "r²SCAN optical spectrum in VASP, 4 runs (98 to 103 atoms): 193 to 466 s each on 16 vCPUs (AMD EPYC, Intel Xeon)."]}